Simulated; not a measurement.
{"formula": "LaBiF6", "space_group": "Amm2", "property": "band gap", "method": {"name": "HSE06, without phonons or spin–orbit coupling, but for the values that name the coupling", "program": "dft", "known_error": "In our tests on 56 compounds of Tl, Pb or Bi, HSE06 without spin–orbit coupling missed the measured gap by 0.5 eV on average, and was usually too wide."}, "notes": ["HSE06's band edges were sought on its k-mesh, at points where the ground state's bands lie at or near their edges, and where its own levels pointed to a narrower gap. So a place that symmetry doesn't fix is usually taken from those bands, and is only rough.", "The change that spin–orbit coupling makes to the gap is from HSE06 made self-consistent with it.", "In our tests on 16 gaps under 4 eV, HSE06 with the coupling was 0.2 eV narrower than measured on average, and it can be 1 eV narrower in an ionic crystal.", "Coordinates of k are in the reciprocal axes of the conventional cell."], "values": {"band_gap_eV": 6.57, "gap_type": "indirect", "valence_top_at": "near k = (0.5, 0.52, 0.02)", "conduction_bottom_at": "zone-boundary point k = (0, 0, 1)", "least_direct_gap_eV": 6.69, "least_direct_gap_at": "zone-boundary point k = (0.5, 0, 1)", "band_gap_with_spin_orbit_eV": 5.56, "gap_type_with_spin_orbit": "indirect, but nearly direct", "least_direct_gap_with_spin_orbit_eV": 5.59}, "structure": {"cell": {"a": 7.31, "b": 3.891, "c": 7.818}, "sites": [["La", "2a", 0, 0, 0], ["Bi", "2b", 0.5, 0, 0.4684], ["F", "2a", 0, 0, 0.6919], ["F", "2b", 0.5, 0, 0.752], ["F", "4c", 0.1796, 0, 0.3885], ["F", "4c", 0.3282, 0, 0.0594]], "relaxed_in": "r²SCAN", "starting_structure": "a calculated one, made by putting other elements into a structure from the Materials Project or the Crystallography Open Database and relaxing it with the learned potential PET-OMat"}, "ground_state": {"method": "r²SCAN", "program": "dft", "energy_above_hull_meV_per_atom": 22, "band_gap_eV": 5.62, "band_gap_with_spin_orbit_eV": 4.63, "magnetic_order": "none"}, "run_times": {"this_property": ["HSE06 single point with band energies, 2 runs (8 atoms, 75 k-points): 14 s (bands at 5 k-points) and 16 s (bands at 7 k-points) on 16 vCPUs (AMD EPYC).", "HSE06+SOC single point with band energies (8 atoms, 75 k-points, bands at 5 k-points): 97 s on 16 vCPUs (AMD EPYC).", "Together these used 34 vCPU-minutes."]}}